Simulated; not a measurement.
{"property": "core-level binding energies and their shifts (XPS)", "molecule": "ZrCp2Me2", "molecule_name": "bis(cyclopentadienyl)dimethylzirconium", "structure_from": "One conformer of a single free molecule, which r²SCAN+rVV10 in our DFT code relaxed from the learned potential OrbMol's. Some such vapours are largely dimers, and some of these compounds may never have been made.", "series": ["Core levels of compounds of Zr, as free molecules, changing the ligands", "Core levels of the compounds MCp2Me2, as free molecules, changing the central atom M"], "definition": "A binding energy is the energy that takes one electron out of that atom's core shell, with the other electrons relaxed and the nuclei held, as in the main line of an X-ray photoelectron spectrum (XPS). It counts from the vacuum level. A shift is this line less the other, so that a positive one is a higher binding energy. Its initial-state part is the change in the depth of the shell's Kohn–Sham level without a hole, and its final-state part is the rest, which is negative where the hole is better screened. Satellites, multiplets and vibrations are left out.", "method": "Plane-wave PAW DFT in VASP 6.6.1, in r²SCAN, HSE06, RPBE and PBEsol, all on that one structure, with a cutoff of 450 eV, real-space projectors, Gaussian smearing of 0.05 eV and a cube 17 Å wide, with the Coulomb kernel cut off. The PAW files are Zr_sv, C and H. Each energy is the difference of two self-consistent total energies, with and without the hole (ΔSCF). The hole is spherical and has no spin, and the rest of the core is frozen. The runs have no spin. The electron leaves the molecule. With a hole the bands' fillings are held, with few or no empty bands, so VASP's warnings of too few bands and of their order are expected. The energy is minimised until a step gains under 3 meV, or for at most 40 steps (twice, if those still gain over 30), in PBEsol from the ground state's orbitals, and then in each other functional from the last one's. That aims at the state which grows out of the ground state, though where the hole pulls an empty level down, electrons can drift into it. Charges are Bader's, from critic2, and count the hole's own. They're only a rough guide to a shift, since a hole makes its atom's basin swell, and the border between two atoms of one element moves easily.", "scale": "The calculation gives only differences, so each functional is made to match one measured line of each element, which no shift depends on: Zr 3d5/2 at 178.8 eV from the Fermi level in zirconium (as given by the X-Ray Data Booklet), with HSE06 made to match r²SCAN on ZrCl4 gas instead; C 1s at 290.84 eV in CH4 gas (as given by Wang and Chong, 2025). ", "known_errors": "Our lab check was on free molecules. r²SCAN missed 90 measured shifts between two gases or two atoms of one by 0.14 eV on average, or 7% of their mean size (HSE06 by 0.16 eV, RPBE by 0.21 eV and PBEsol by 0.17 eV), and by 0.8 at most, and had the right sign in 86 of the 86 of 0.2 eV or more. That met our own marks. It didn't cover all of this molecule's elements. A transition metal's own line in a compound is less sure: r²SCAN missed 6 measured shifts of Ti, Cr, Fe and Co between gases by 0.45 eV on average, or 18% (HSE06 by 0.30 eV). The scale of Zr is set in a metallic crystal, and carries over to other materials less well. On such scales r²SCAN's binding energies of gases were off from measurements by -0.1 to +0.1 eV for Sn, -1.2 to -0.3 eV for Ti, -1.1 to -0.3 eV for Cr, +0.3 to +0.4 eV for Fe and +0.2 to +0.9 eV for Co (at most 0.3%), and no other element was tested. A distance between such a line and another element's has that error too, and shifts between like compounds should be surer. On the molecules by which we chose the PAW files, r²SCAN's shifts differed on average from those of all-electron PySCF, whose whole core relaxes, by 0.05 eV for Zr (2%; 4 molecules; 0.05 eV in the final-state part alone) and 0.05 eV for C (1%; 10 molecules; 0.03 eV in the final-state part alone). A line also depends on its structure: bonds 0.02 Å shorter moved one molecule's Hf 4f by 0.22 eV.", "lines": [{"line": "Zr 3d5/2", "atom": "Zr1", "which_is": "Zr bonded to 12 C", "atoms_like_it_with_itself": 1, "bond_lengths_ang": {"C": "2.27 to 2.56"}, "binding_energy_eV": {"r²SCAN": 185.81, "HSE06": 185.59, "RPBE": 185.64, "PBEsol": 185.66}, "shifts": [{"from": "free ZrCl4's Zr bonded to 4 Cl", "eV": {"r²SCAN": -3.54, "HSE06": -3.76, "RPBE": -3.36, "PBEsol": -3.3}, "initial-state_part_in_r²SCAN_eV": -2.95, "final-state_part_in_r²SCAN_eV": -0.59}], "in_r²SCAN": {"bader_charge_without_and_with_the_hole_e": [2.09, 1.89]}}, {"line": "C 1s", "atom": "C2", "which_is": "C bonded to H, 2 C and Zr", "atoms_like_it_with_itself": 10, "bond_lengths_ang": {"H": [1.08], "C": [1.41, 1.41], "Zr": [2.55]}, "binding_energy_eV": {"r²SCAN": 290.1, "HSE06": 290.18, "RPBE": 290.01, "PBEsol": 290.19}, "shifts": [{"from": "free CH4's C bonded to 4 H", "eV": {"r²SCAN": -0.74, "HSE06": -0.66, "RPBE": -0.83, "PBEsol": -0.65}, "initial-state_part_in_r²SCAN_eV": 0.9, "final-state_part_in_r²SCAN_eV": -1.64}], "in_r²SCAN": {"bader_charge_without_and_with_the_hole_e": [-0.24, -1.29], "range_of_the_like_atoms'_initial-state_shifts_from_this_one_eV": [-0.06, 0.03]}}, {"line": "C 1s", "atom": "C3", "which_is": "C bonded to 3 H and Zr", "atoms_like_it_with_itself": 2, "bond_lengths_ang": {"H": [1.09, 1.1, 1.1], "Zr": [2.27]}, "binding_energy_eV": {"r²SCAN": 288.39, "HSE06": 288.39, "RPBE": 288.37, "PBEsol": 288.52}, "shifts": [{"from": "free CH4's C bonded to 4 H", "eV": {"r²SCAN": -2.45, "HSE06": -2.45, "RPBE": -2.47, "PBEsol": -2.32}, "initial-state_part_in_r²SCAN_eV": -0.89, "final-state_part_in_r²SCAN_eV": -1.56}], "in_r²SCAN": {"bader_charge_without_and_with_the_hole_e": [-0.46, -1.2]}}], "agreement_of_the_functionals": {"shifts_whose_sign_they_agree_on": 3, "shifts_whose_sign_they_disagree_on": 0, "their_mean_span": "0.27 eV, or 12% of the shifts' mean size"}, "structure": {"about": "In Å. The atoms with lines are numbered.", "atoms": ["Zr1 0.00 0.00 0.00", "C2 -0.32 -0.89 -2.37", "C3 -2.06 0.80 -0.52", "C -0.49 -1.91 1.57", "C 0.81 -1.44 1.90", "C 0.68 -0.15 2.45", "C -0.69 0.19 2.46", "C -1.41 -0.90 1.92", "H -0.73 -2.87 1.14", "H 1.73 -1.98 1.76", "H 1.49 0.48 2.78", "H -1.11 1.13 2.78", "H -2.48 -0.94 1.78", "C 1.64 -1.40 -1.30", "C 0.34 -1.89 -1.63", "C 0.55 0.22 -2.49", "C 1.76 -0.10 -1.84", "H 2.40 -1.94 -0.75", "H -0.05 -2.86 -1.37", "H -1.33 -0.94 -2.75", "H 0.31 1.16 -2.97", "H 2.62 0.54 -1.75", "C 1.10 1.97 0.29", "H 0.61 2.54 1.09", "H 1.05 2.55 -0.63", "H 2.16 1.88 0.56", "H -2.82 0.04 -0.71", "H -2.00 1.43 -1.41", "H -2.43 1.42 0.31"]}, "run_times": ["the ground state of a molecule in VASP, in PBEsol and then RPBE and then r²SCAN and then HSE06 (29 atoms): 271 s on 16 vCPUs (AMD EPYC).", "a core hole of a molecule in VASP, in PBEsol and then RPBE and then r²SCAN and then HSE06, 3 runs (29 atoms): 221 to 259 s each on 16 vCPUs (AMD EPYC)."]}